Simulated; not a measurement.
{"formula": "MgS", "space_group": "Pmmn", "property": "Bader charges", "method": {"name": "r²SCAN, with Bader's analysis of the density", "program": "our DFT code", "known_error": "In our tests on over 100 crystals, our DFT code's and VASP's mean charges of an element differed by 0.01 e in the median, and by about 0.3 e at most, in perchlorates, where our DFT code's match a calculation with all the electrons."}, "notes": ["A Bader charge is not an oxidation state: in a salt it's usually smaller, and in an alloy it also counts how the atoms share the space.", "Our own script averages the atoms' charges, and gives any maximum of the density on a bond between two like atoms of a non-metal or metalloid to those atoms.", "The remaining notes are on the crystal's structure and ground state.", "The gap in r²SCAN is typically 20 to 30% too narrow, by our tests."], "values": {"mean_charges_e": {"Mg": 1.68, "S": -1.68}, "mean_basin_volumes_Å3": {"Mg": 6.4, "S": 41.9}}, "structure": {"origin_choice": 2, "cell": {"a": 4.044, "b": 12.424, "c": 5.827}, "sites": [["Mg", "2a", 0.25, 0.25, 0.0772], ["Mg", "4e", 0.25, 0.599, 0.4273], ["S", "2b", 0.25, 0.75, 0.1599], ["S", "4e", 0.25, 0.0948, 0.3333]], "relaxed_in": "r²SCAN", "starting_structure": "a calculated one from the Alexandria database"}, "ground_state": {"method": "r²SCAN", "program": "our DFT code", "energy_above_hull_meV_per_atom": 103, "magnetic_order": "none"}, "notes_on_the_results": {"notes": ["The remaining notes are on the crystal's structure and ground state.", "The crystal lies 103 meV per atom above another structure of this formula, a measured one (COD 9008672) in space group Fm-3m."]}, "run_times": {"this_property": ["Our DFT code, r²SCAN single point with Bader charges (12 atoms, 140 k-points): 17 s on 4 vCPUs (Intel Xeon)."]}}